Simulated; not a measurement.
{"material": "Ni(111) on KMgF₃(110) (cubic perovskite structure)", "family": "metal films on oxides and halides", "design": {"metal": "Ni(111)", "substrate": "KMgF3(110)"}, "interface": "Ni(111) on KMgF₃(110) (cubic perovskite structure)", "metal_structure": "fcc", "model": "A clean film on a clean face, at 0 K. It is strained to a common cell with at least six of its atoms to a layer, and never to a smaller one or a multiple of that, even where the two lattices match, so it usually meets the face at many different sites. The work of adhesion is the work to part them, or twice the metal's surface energy if that is less. The contact angle follows from it by the Young–Dupré equation.", "method": "r²SCAN+rVV10 with PAW at 450 eV, in the DFT code. The learned potential PET-MAD searched for the face's reconstruction and the film's placing, and DFT relaxed the lowest that it found, with the ceramic's lower half held and the film's outer layers rigid. There is no dipole correction. Each material's crystal and surface energy, and an insulator's band edges, were calculated once beforehand, and aren't among this design's timed runs.", "check_against_measurements": {"summary": "The work of adhesion was compared with published wetting, mostly read at second hand (Harding 1970, Ogino 1973, Li 1992, Gladkikh 2015, and others). Nearly all is of liquid drops, whose works were divided by 0.78, the median ratio of the liquids' measured tensions to the calculated surface energies. On 46 pairs, changes were 0.73 J/m² off, against 0.84 for predicting none, but changes of substrate alone were no better than predicting none, and Fe, Co and Ni on silica came out about 1 J/m² too low. So the least change is supported only for a change of metal. A single contact angle, fitted to all pairs, does better, at 0.60. Pairs that reacted in the laboratory were left out, though some are allowed here, such as Ti on MgO. The angle was not scored, and the height and the barrier are unchecked. Three pairs that were found later, on Y₂O₃ and BaTiO₃, were missed by 0.4 to 0.6 J/m², and leave those figures nearly as they are. Only 16 of the listed crystals were compared, so the rest are unchecked, as are films of Sb, Bi and compounds.", "properties": {"work of adhesion": {"bar": "missed, with an error in a change of 0.73 J/m² where at most 0.45 was allowed, and 73% of signs right where 80% were needed", "least_change_taken_as_resolved": "0.8 J/m²"}}, "failed": {"a work of adhesion's change between two substrates": "an error in a change of 0.68 J/m², against a bar of 0.45 and 0.60 for predicting no change"}}, "known_limit": "The work to part is the strained film's, while the metal's surface energy is the unstrained one. The contact angle, the cap on the work of adhesion and any interface energy therefore mix the two, and may be biased where the strain changes the film's area by over 5%, as it does in this cell. The size of that bias wasn't calculated.", "warnings": ["This face is polar, so half of its outermost plane was moved to the slab's other side. A real one may be compensated otherwise.", "The pair was screened for reactions by a potential with no spin, which can miss this metal's."], "work_of_adhesion_J_per_m2": 0.63, "work_to_part_J_per_m2": 0.63, "work_to_part_before_sides_relax_J_per_m2": 0.74, "work_to_part_by_PET_MAD_J_per_m2": 0.39, "given_back_as_sides_relax_J_per_m2": {"film": 0.04, "ceramic": 0.07}, "contact_angle_degrees": 138, "metal_surface_energy_J_per_m2": 2.47, "ceramic_surface_energy_mean_of_both_faces_J_per_m2": 0.98, "first_layer_above_highest_ceramic_atom_angstrom": 2.0, "first_layer_to_nearest_ceramic_atom": {"Ni–F": {"least_angstrom": 2.08, "mean_angstrom": 2.83, "film_atoms": 16, "film_atoms_near_the_least": 4, "near_means_within_angstrom": 0.35}, "Ni–K": {"least_angstrom": 3.23, "mean_angstrom": 3.7, "film_atoms": 16, "film_atoms_near_the_least": 7, "near_means_within_angstrom": 0.35}, "Ni–Mg": {"least_angstrom": 3.31, "mean_angstrom": 3.79, "film_atoms": 16, "film_atoms_near_the_least": 6, "near_means_within_angstrom": 0.35}}, "in_the_top_angstrom_of_a_cell_of_the_bare_face": "1 F and 1 K", "area_angstrom2": 88.8, "film_principal_strains": [0.0614, 0.0051], "angle_as_laid_between_film_shortest_in_plane_bond_and_face_shortest_repeat_degrees": 15.8, "k_mesh": [4, 2, 1], "electron_barrier_with_HSE06_edges_eV": 3.55, "ceramic_HSE06_gap_on_its_mesh_eV": 9.72, "barrier_range_over_the_middle_atoms_eV": 0.31, "barrier_definition": "The bulk's HSE06 conduction edge, lined up on the electrostatic potential at the slab's middle atoms, less the slab's r²SCAN+rVV10 Fermi level. The range is the span of those atoms' line-ups. That span is between single sites of a thin, relaxed slab, and isn't the mean's error. In 173 test designs the innermost atoms alone moved the mean by at most about 0.25 eV.", "bulk_HSE06_and_r2SCAN_edges_seconds_on_16_CPUs": 21, "crystals": ["KMgF₃ is indexed in Pm-3m, with a = 3.962 Å, as DFT relaxed it. It started from the Crystallography Open Database's entry 9006966, which PET-MAD relaxed first."], "structure_relaxed_by_PET_MAD": {"cell_angstrom": [[-5.603, 3.962, 0.0], [-5.603, -11.886, 0.0], [0.0, 0.0, 26.82]], "elements": ["F", "F", "F", "F", "K", "K", "K", "K", "Mg", "Mg", "Mg", "Mg", "F", "F", "F", "F", "F", "F", "F", "F", "F", "F", "F", "F", "K", "K", "K", "K", "Mg", "Mg", "Mg", "Mg", "F", "F", "F", "F", "F", "F", "F", "F", "F", "F", "F", "F", "K", "K", "K", "K", "Mg", "Mg", "Mg", "Mg", "F", "F", "F", "F", "F", "F", "F", "F", "Ni", "Ni", "Ni", "Ni", "Ni", "Ni", "Ni", "Ni", "Ni", "Ni", "Ni", "Ni", "Ni", "Ni", "Ni", "Ni", "Ni", "Ni", "Ni", "Ni", "Ni", "Ni", "Ni", "Ni", "Ni", "Ni", "Ni", "Ni", "Ni", "Ni", "Ni", "Ni", "Ni", "Ni", "Ni", "Ni", "Ni", "Ni", "Ni", "Ni", "Ni", "Ni", "Ni", "Ni", "Ni", "Ni", "Ni", "Ni", "Ni", "Ni", "Ni", "Ni", "Ni", "Ni", "Ni", "Ni", "Ni", "Ni", "Ni", "Ni", "Ni", "Ni", "Ni", "Ni"], "positions_angstrom": [[-6.983, -5.945, 5.5], [-6.983, -1.983, 5.5], [-6.983, -9.907, 5.5], [-1.379, -1.983, 5.5], [-5.723, -7.927, 6.448], [-5.723, -3.965, 6.448], [-0.12, -0.002, 6.448], [-5.723, -0.002, 6.448], [-8.352, -5.945, 6.76], [-8.352, -1.982, 6.76], [-8.352, -9.907, 6.76], [-2.749, -1.982, 6.76], [-8.596, -7.926, 6.668], [-8.596, -3.963, 6.668], [-2.992, -0.001, 6.668], [-2.992, -3.963, 6.668], [-7.162, -5.944, 8.272], [-7.162, -1.981, 8.272], [-7.162, -9.906, 8.272], [-1.559, -1.981, 8.272], [-9.994, -5.944, 7.838], [-4.391, -5.944, 7.838], [-4.391, 1.98, 7.838], [-4.391, -1.982, 7.838], [-8.405, -7.924, 9.455], [-8.405, -3.962, 9.455], [-2.802, -0.0, 9.455], [-2.802, -3.962, 9.455], [-5.603, -5.943, 9.455], [-5.603, -1.981, 9.455], [-5.603, -9.905, 9.455], [-5.603, 1.981, 9.455], [-5.603, -7.924, 9.455], [-5.603, -3.962, 9.455], [0.0, 0.0, 9.455], [-5.603, -0.0, 9.455], [-9.688, -5.943, 10.72], [-4.098, -5.938, 10.739], [-4.084, 1.976, 10.741], [-4.083, -1.988, 10.726], [-6.885, -5.936, 11.078], [-6.843, -1.996, 11.061], [-6.831, -9.9, 11.073], [-1.227, -1.99, 11.072], [-5.566, -7.846, 12.352], [-5.558, -3.976, 12.299], [-11.122, -7.974, 12.376], [-5.511, -0.028, 12.361], [-8.484, -5.929, 12.252], [-2.811, -5.929, 12.206], [-2.795, 1.963, 12.198], [-2.821, -2.005, 12.212], [-8.32, -7.921, 12.301], [-8.311, -3.945, 12.298], [-2.657, -0.034, 12.26], [-2.612, -3.963, 12.252], [-4.211, -5.815, 13.478], [-4.283, -2.107, 13.451], [-10.014, -5.869, 13.42], [-4.143, 1.855, 13.512], [-10.444, -5.501, 15.369], [-13.568, -2.274, 15.492], [-11.215, -3.005, 15.52], [-12.244, -7.19, 15.495], [-9.77, -7.94, 15.544], [-12.924, -4.715, 15.467], [-11.588, -9.648, 15.499], [-14.709, -6.431, 15.401], [-13.266, -11.418, 15.467], [-16.494, -8.176, 15.556], [-13.932, -8.911, 15.489], [-15.028, -13.2, 15.381], [-12.575, -13.897, 15.474], [-15.72, -10.622, 15.383], [-14.284, -15.648, 15.5], [-17.52, -12.393, 15.506], [-11.45, -4.481, 17.362], [-9.028, -5.19, 17.387], [-12.171, -1.955, 17.42], [-13.267, -6.163, 17.373], [-10.786, -6.902, 17.398], [-13.913, -3.699, 17.412], [-12.536, -8.634, 17.41], [-10.087, -9.395, 17.402], [-14.285, -10.371, 17.382], [-11.855, -11.115, 17.416], [-14.986, -7.888, 17.385], [-16.003, -12.098, 17.335], [-13.604, -12.859, 17.367], [-16.724, -9.657, 17.398], [-15.33, -14.591, 17.393], [-12.879, -15.328, 17.414], [-12.486, -3.399, 19.319], [-10.034, -4.142, 19.319], [-7.583, -4.885, 19.319], [-14.236, -5.133, 19.319], [-11.785, -5.876, 19.319], [-9.334, -6.619, 19.319], [-13.536, -7.609, 19.319], [-11.085, -8.352, 19.319], [-15.287, -9.342, 19.319], [-12.836, -10.085, 19.319], [-10.384, -10.828, 19.319], [-17.038, -11.076, 19.319], [-14.587, -11.819, 19.319], [-12.135, -12.562, 19.319], [-16.338, -13.552, 19.319], [-13.886, -14.295, 19.319], [-10.384, -5.546, 21.32], [-13.536, -2.326, 21.32], [-11.085, -3.069, 21.32], [-12.135, -7.279, 21.32], [-9.684, -8.022, 21.32], [-12.836, -4.803, 21.32], [-11.435, -9.755, 21.32], [-14.587, -6.536, 21.32], [-13.186, -11.489, 21.32], [-16.338, -8.27, 21.32], [-13.886, -9.012, 21.32], [-14.937, -13.222, 21.32], [-12.486, -13.965, 21.32], [-15.637, -10.746, 21.32], [-14.236, -15.698, 21.32], [-17.388, -12.479, 21.32]]}, "structure_relaxed_by_DFT": {"cell_angstrom": [[-5.603, 3.962, 0.0], [-5.603, -11.886, 0.0], [0.0, 0.0, 26.82]], "elements": ["F", "F", "F", "F", "K", "K", "K", "K", "Mg", "Mg", "Mg", "Mg", "F", "F", "F", "F", "F", "F", "F", "F", "F", "F", "F", "F", "K", "K", "K", "K", "Mg", "Mg", "Mg", "Mg", "F", "F", "F", "F", "F", "F", "F", "F", "F", "F", "F", "F", "K", "K", "K", "K", "Mg", "Mg", "Mg", "Mg", "F", "F", "F", "F", "F", "F", "F", "F", "Ni", "Ni", "Ni", "Ni", "Ni", "Ni", "Ni", "Ni", "Ni", "Ni", "Ni", "Ni", "Ni", "Ni", "Ni", "Ni", "Ni", "Ni", "Ni", "Ni", "Ni", "Ni", "Ni", "Ni", "Ni", "Ni", "Ni", "Ni", "Ni", "Ni", "Ni", "Ni", "Ni", "Ni", "Ni", "Ni", "Ni", "Ni", "Ni", "Ni", "Ni", "Ni", "Ni", "Ni", "Ni", "Ni", "Ni", "Ni", "Ni", "Ni", "Ni", "Ni", "Ni", "Ni", "Ni", "Ni", "Ni", "Ni", "Ni", "Ni", "Ni", "Ni", "Ni", "Ni"], "positions_angstrom": [[-6.983, -5.945, 5.5], [-6.983, -1.983, 5.5], [-6.983, -9.907, 5.5], [-1.379, -1.983, 5.5], [-5.723, -7.927, 6.448], [-5.723, -3.965, 6.448], [-0.12, -0.002, 6.448], [-5.723, -0.002, 6.448], [-8.352, -5.945, 6.76], [-8.352, -1.982, 6.76], [-8.352, -9.907, 6.76], [-2.749, -1.982, 6.76], [-8.596, -7.926, 6.668], [-8.596, -3.963, 6.668], [-2.992, -0.001, 6.668], [-2.992, -3.963, 6.668], [-7.162, -5.944, 8.272], [-7.162, -1.981, 8.272], [-7.162, -9.906, 8.272], [-1.559, -1.981, 8.272], [-9.994, -5.944, 7.838], [-4.391, -5.944, 7.838], [-4.391, 1.98, 7.838], [-4.391, -1.982, 7.838], [-8.405, -7.924, 9.455], [-8.405, -3.962, 9.455], [-2.802, 0.0, 9.455], [-2.802, -3.962, 9.455], [-5.603, -5.943, 9.455], [-5.603, -1.981, 9.455], [-5.603, -9.905, 9.455], [-5.603, 1.981, 9.455], [-5.603, -7.924, 9.455], [-5.603, -3.962, 9.455], [0.0, 0.0, 9.455], [-5.603, 0.0, 9.455], [-9.663, -5.946, 10.662], [-4.078, -5.939, 10.693], [-4.063, 1.976, 10.691], [-4.062, -1.985, 10.676], [-6.885, -5.933, 11.034], [-6.842, -1.999, 11.029], [-6.829, -9.902, 11.043], [-1.226, -1.991, 11.039], [-5.566, -7.842, 12.308], [-5.578, -3.981, 12.286], [-11.126, -7.976, 12.328], [-5.509, -0.033, 12.316], [-8.485, -5.93, 12.227], [-2.81, -5.93, 12.198], [-2.793, 1.963, 12.188], [-2.818, -2.009, 12.197], [-8.337, -7.925, 12.2], [-8.341, -3.946, 12.2], [-2.683, -0.031, 12.168], [-2.641, -3.968, 12.155], [-4.254, -5.822, 13.419], [-4.305, -2.1, 13.386], [-10.051, -5.875, 13.334], [-4.195, 1.875, 13.45], [-10.423, -5.517, 15.352], [-13.551, -2.291, 15.476], [-11.192, -3.015, 15.493], [-12.237, -7.21, 15.471], [-9.744, -7.944, 15.508], [-12.907, -4.744, 15.455], [-11.567, -9.662, 15.479], [-14.694, -6.454, 15.382], [-13.237, -11.438, 15.443], [-16.468, -8.188, 15.526], [-13.928, -8.934, 15.464], [-15.004, -13.196, 15.367], [-12.572, -13.906, 15.464], [-15.711, -10.64, 15.371], [-14.261, -15.662, 15.461], [-17.505, -12.41, 15.486], [-11.454, -4.456, 17.371], [-9.028, -5.188, 17.382], [-12.166, -1.955, 17.424], [-13.252, -6.16, 17.378], [-10.787, -6.899, 17.393], [-13.923, -3.695, 17.415], [-12.538, -8.636, 17.405], [-10.075, -9.39, 17.402], [-14.285, -10.387, 17.383], [-11.838, -11.112, 17.413], [-14.982, -7.901, 17.389], [-16.019, -12.106, 17.35], [-13.603, -12.85, 17.371], [-16.721, -9.651, 17.402], [-15.321, -14.596, 17.389], [-12.88, -15.322, 17.412], [-12.496, -3.385, 19.348], [-10.045, -4.128, 19.348], [-7.594, -4.871, 19.348], [-14.247, -5.119, 19.348], [-11.796, -5.862, 19.348], [-9.344, -6.604, 19.348], [-13.547, -7.595, 19.348], [-11.096, -8.338, 19.348], [-15.298, -9.328, 19.348], [-12.847, -10.071, 19.348], [-10.395, -10.814, 19.348], [-17.049, -11.062, 19.348], [-14.598, -11.805, 19.348], [-12.146, -12.548, 19.348], [-16.349, -13.538, 19.348], [-13.897, -14.281, 19.348], [-10.395, -5.531, 21.349], [-13.547, -2.312, 21.349], [-11.096, -3.055, 21.349], [-12.146, -7.265, 21.349], [-9.695, -8.008, 21.349], [-12.847, -4.788, 21.349], [-11.446, -9.741, 21.349], [-14.598, -6.522, 21.349], [-13.197, -11.474, 21.349], [-16.349, -8.255, 21.349], [-13.897, -8.998, 21.349], [-14.948, -13.208, 21.349], [-12.496, -13.951, 21.349], [-15.648, -10.732, 21.349], [-14.247, -15.684, 21.349], [-17.399, -12.465, 21.349]]}, "run_times": ["search of a film's placings with PET-MAD (124 atoms): 153 s on 16 vCPUs (AMD EPYC).", "r²SCAN+rVV10 relaxation of a slab (124 atoms): 286 s on 60 vCPUs (Intel Xeon).", "r²SCAN+rVV10 relaxation of a slab, 4 runs (60 to 64 atoms): 46 to 335 s each on 16 vCPUs (AMD EPYC).", "r²SCAN+rVV10 levels of a slab (124 atoms): 107 s on 60 vCPUs (AMD EPYC)."]}